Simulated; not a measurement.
{"property": "binding energies and charge levels of a defect pair", "host": "monoclinic HfO₂", "formula": "HfO2", "space_group": "P2_1/c", "defect": "Sc on a site of Hf next to Ti on a site of Hf", "symbol": "Sc_Hf–Ti_Hf", "method": "The defects' values and the gaps are calculated by DFT, and not measured. The main ones are the hybrid HSE06's, with PBE0's and r²SCAN's beside them where those were obtained. The program is the DFT code, a plane-wave PAW code, at 420 eV, with one mean-value k-point in each supercell. In every functional the cell is held at r²SCAN's lattice, and the host's sites and the distances between them are r²SCAN's. At each charge r²SCAN relaxed many starts in the small cell (sites, bonds made or broken, spins and random moves), and the best of those in the main cell. HSE06 then relaxed the best few at the charges that might be stable, with further starts where a carrier might settle on one atom. PBE0, whose gap is wider, relaxed HSE06's lowest states again. Charged cells have Kumagai and Oba's correction (Phys. Rev. B 89, 195205), by our own code, with the static permittivity. Band edges are the perfect crystal's in the same functional, a hybrid's from a coarse mesh plus r²SCAN's change to a fine one, and they aren't shifted to the measured gap. As a check of the size, r²SCAN's lowest structures were relaxed again in the large cell. There is no spin–orbit coupling, dispersion term or vibrational energy. Each run's spin is collinear and fixed. Open shells with no net spin were tried only on dangling bonds in a covalent crystal, or where some moments had turned over by themselves. Holes on separate anions were mostly tried only with parallel spins, so their net spin is undecided.", "known_error": "Against 60 measured levels of pairs, most of them in Si and none a deep one in an oxide, this method's HSE06 missed by 0.09 eV on average and by at most 0.42, so close levels or spins may be in the wrong order, and 14 of the 60 came out metastable or at or beyond a band's edge. Against 18 measured binding energies HSE06 missed by 0.21 eV on average and by at most 0.74, nearly always binding too strongly. Other functionals' values weren't checked against measurements. Levels in wide-gap oxides and nitrides are probably less sure, since they move with the share of exact exchange. The large cell moved about 95% of r²SCAN's levels and bindings by 0.09 eV or less, though it tends to move a layered host's further. Searching 61 defects again, with three times the random moves, found a lower state in HSE06 for 5 of them, by 0.2 to 0.5 eV, and at 7 of 183 stable charges.", "definitions": "The two parts are nearest neighbours of their kinds of site, and an interstitial lies beside its partner or on an atom beside it. A binding energy is the separate parts' energy less the pair's, so it's positive where they attract. At a fixed charge the parts share it in the cheapest way that their counted states allow, which may leave a hole (h⁺) or an electron (e⁻) to the crystal. At a given Fermi level each has its own stable charge, and electrons come and go at that level. A neutral defect is the lowest of its neutral state and its charged ones with their carriers given to the crystal, at the band's edge or self-trapped. Each charge has the lowest sites, shape and spin that were found for it, so a level may join states on unlike sites. Levels are thermodynamic. Stable charges, structures and unlabelled values are HSE06's. A level at or just beyond an edge is of a localised state, and may lie inside the real gap, above all where HSE06's is too narrow. Another functional's values are for the same charges, from its own valence band, and may lie outside its own gap. They're left out where no such state was obtained in it, or its lowest isn't counted. A state isn't counted if a carrier has over 30% of its weight spread on the far half of the atoms, so shallow, hydrogen-like levels are missing, and such a donor or acceptor shows as charged across the gap. Nor is one in which the host breaks down at an extreme charge, by joining its anions with more holes than the parts bring or by further atoms leaving their sites, though most that have a milder charge's shape do count, as do most pairs with v_O at +2. Such states weren't searched in full. A state's energy is its cell's less the perfect cell's, with its electrons exchanged at the valence band's top and no reservoir for its atoms. Its nearest atoms are in Å from its middle. An atom's moment is the spin in its share of the cell, which can be a neighbour's dangling bond's. A small v is a vacancy.", "notes_with_values_in_HSE06_unless_they_name_another_method": ["Some of these results are doubtful; see the notes after them."], "band_gap_eV": {"HSE06": 5.69, "PBE0": 6.45, "r2SCAN": 4.59}, "binding_energies": {"at_fixed_charge": [{"reaction": "Sc_Hf(+1) + Ti_Hf(+1) → Sc_Hf–Ti_Hf(+2)", "doubt": "Undecided, since in HSE06 it would move by -1.0 eV with the rearranged states that aren't counted.", "binding_eV": {"HSE06": 0.03, "PBE0": 0.02}}, {"reaction": "Sc_Hf(0) + Ti_Hf(+1) → Sc_Hf–Ti_Hf(+1)", "binding_eV": {"HSE06": 0.11, "PBE0": 0.11}}, {"reaction": "Sc_Hf(0) + Ti_Hf(0) → Sc_Hf–Ti_Hf(0)", "binding_eV": {"HSE06": 0.08, "PBE0": 0.08}}, {"reaction": "Sc_Hf(-1) + Ti_Hf(0) → Sc_Hf–Ti_Hf(-1)", "binding_eV": {"HSE06": 0.11, "PBE0": 0.11, "r2SCAN": 0.1, "r2SCAN_in_the_large_cell": 0.1}}, {"reaction": "Sc_Hf(-1) + Ti_Hf(-1) → Sc_Hf–Ti_Hf(-2)", "binding_eV": {"HSE06": -0.18, "PBE0": -0.18, "r2SCAN": -0.18, "r2SCAN_in_the_large_cell": -0.19}}, {"reaction": "Sc_Hf(-1) + Ti_Hf(-2) → Sc_Hf–Ti_Hf(-3)", "binding_eV": {"HSE06": -0.34, "PBE0": -0.34, "r2SCAN": -0.33, "r2SCAN_in_the_large_cell": -0.34}}], "by_fermi_level_in_HSE06": [{"fermi_level": "the host's own trapped hole's", "reaction": "Sc_Hf(+1) + Ti_Hf(+1) → Sc_Hf–Ti_Hf(+2)", "binding_eV": {"HSE06": 0.03}}, {"fermi_level": "mid-gap", "reaction": "Sc_Hf(-1) + Ti_Hf(0) → Sc_Hf–Ti_Hf(-1)", "binding_eV": {"HSE06": 0.11}}, {"fermi_level": "the conduction band's bottom", "reaction": "Sc_Hf(-1) + Ti_Hf(-2) → Sc_Hf–Ti_Hf(-3)", "binding_eV": {"HSE06": -0.34}}], "between_neutral_defects_in_HSE06": {"binding_eV": {"HSE06": 0.08}, "with_their_carriers_in_the_crystal": []}, "further_apart_in_r2SCAN": {"charge": -1, "about": "Some pairings beyond nearest neighbours, on the nearest pair's kinds of site, each relaxed once at its spin, with no search. A negative energy means that it's bound more strongly.", "pairings": [{"sites_apart_Å": 4.54, "energy_above_the_nearest_pair_eV": {"r2SCAN": 0.08}}]}}, "stable_charges_in_HSE06": [2, 1, 0, -1, -2, -3], "charge_transition_levels": [{"transition": "(+2/+1)", "above_valence_band_eV": {"HSE06": 0.19, "PBE0": 0.56}, "below_conduction_band_in_HSE06_eV": 5.5}, {"transition": "(+1/0)", "above_valence_band_eV": {"HSE06": 0.33, "PBE0": 0.72}, "below_conduction_band_in_HSE06_eV": 5.35}, {"transition": "(0/-1)", "above_valence_band_eV": {"HSE06": 0.52, "PBE0": 0.91}, "below_conduction_band_in_HSE06_eV": 5.16}, {"transition": "(-1/-2)", "above_valence_band_eV": {"HSE06": 4.03, "PBE0": 4.41, "r2SCAN": 3.61, "r2SCAN_in_the_large_cell": 3.62}, "below_conduction_band_in_HSE06_eV": 1.66}, {"transition": "(-2/-3)", "above_valence_band_eV": {"HSE06": 5.47, "PBE0": 5.87, "r2SCAN": 4.6, "r2SCAN_in_the_large_cell": 4.6}, "below_conduction_band_in_HSE06_eV": 0.22}], "parts_alone": {"Sc_Hf": {"stable_charges_in_HSE06": [1, 0, -1], "charge_transition_levels": [{"transition": "(+1/0)", "above_valence_band_eV": {"HSE06": 0.27, "PBE0": 0.65}, "below_conduction_band_in_HSE06_eV": 5.42}, {"transition": "(0/-1)", "above_valence_band_eV": {"HSE06": 0.56, "PBE0": 0.94}, "below_conduction_band_in_HSE06_eV": 5.13}]}, "Ti_Hf": {"stable_charges_in_HSE06": [1, 0, -1, -2], "charge_transition_levels": [{"transition": "(+1/0)", "above_valence_band_eV": {"HSE06": 0.31, "PBE0": 0.69}, "below_conduction_band_in_HSE06_eV": 5.38}, {"transition": "(0/-1)", "above_valence_band_eV": {"HSE06": 3.74, "PBE0": 4.12, "r2SCAN": 3.33, "r2SCAN_in_the_large_cell": 3.33}, "below_conduction_band_in_HSE06_eV": 1.95}, {"transition": "(-1/-2)", "above_valence_band_eV": {"HSE06": 5.31, "PBE0": 5.71, "r2SCAN": 4.45, "r2SCAN_in_the_large_cell": 4.45}, "below_conduction_band_in_HSE06_eV": 0.38}]}}, "states": [{"method": "HSE06", "charge": 2, "stable_for_fermi_levels_eV": [0.0, 0.19], "net_spin_μB": 3, "structure": "One Sc lies on a 7-fold site of Hf, with 7 O at 2.09 to 2.24 Å. One Ti lies on a 7-fold site of Hf, with 7 O at 1.89 to 2.09 Å. Those two atoms are 4.10 Å apart. Its largest moments, in μB, are 0.80 on O, 0.78 on O, 0.64 on O and 0.49 on O.", "energy_eV": {"HSE06": 26812.543}, "of_which_Kumagai_Oba_correction_eV": -0.176, "nearest_atoms": ["Sc -1.61 1.25 0.21", "Ti 1.61 -1.25 -0.21", "O 0.21 -0.06 0.23", "O 2.95 -0.14 -1.16", "O 2.08 -2.63 1.13", "O 2.46 -2.72 -1.40", "O -0.14 -2.33 -0.47", "O 2.47 -0.18 1.37", "O -2.19 -0.17 -1.21", "O 0.63 -0.50 -1.90", "O -0.66 2.03 1.92", "O -3.07 2.46 1.20", "O -2.60 -0.21 1.42", "O -0.18 2.69 -0.58", "O -2.60 2.42 -1.42"], "next_state_found": {"method": "HSE06", "higher_by_eV": {"HSE06": 0.19}, "net_spin_μB": 3, "structure": "One Sc lies on a 7-fold site of Hf, with 7 O at 2.10 to 2.29 Å. One Ti lies on a 7-fold site of Hf, with 7 O at 1.81 to 2.30 Å. Those two atoms are 3.88 Å apart. Its largest moments, in μB, are 0.81 on O, 0.80 on O, 0.75 on O and 0.12 on O."}}, {"method": "HSE06", "charge": 1, "stable_for_fermi_levels_eV": [0.19, 0.33], "net_spin_μB": 2, "structure": "One Sc lies on a 7-fold site of Hf, with 7 O at 2.10 to 2.30 Å. One Ti lies on a 7-fold site of Hf, with 7 O at 1.83 to 2.25 Å. Those two atoms are 3.89 Å apart. Its largest moments, in μB, are 0.81 on O, 0.80 on O and 0.12 on O.", "energy_eV": {"HSE06": 26812.73}, "of_which_Kumagai_Oba_correction_eV": -0.173, "nearest_atoms": ["Sc -1.53 1.18 0.22", "Ti 1.53 -1.18 -0.22", "O 0.29 -0.02 0.45", "O 2.97 -0.19 -1.16", "O -0.14 -2.35 -0.47", "O 2.08 -2.65 1.11", "O 0.73 -0.65 -2.06", "O -0.64 2.01 1.94", "O -2.12 -0.22 -1.23", "O -2.57 -0.27 1.40", "O 2.59 -0.21 1.37", "O -3.04 2.40 1.18", "O -0.16 2.66 -0.59", "O 2.50 -2.81 -1.44", "O -2.57 2.36 -1.45"], "next_state_found": {"method": "HSE06", "higher_by_eV": {"HSE06": 0.15}, "net_spin_μB": 2, "structure": "One Sc lies on a 7-fold site of Hf, with 7 O at 2.11 to 2.29 Å. One Ti lies on a 7-fold site of Hf, with 7 O at 1.84 to 2.25 Å. Those two atoms are 3.87 Å apart. Its largest moments, in μB, are 0.81 on O, 0.76 on O and 0.15 on O."}}, {"method": "HSE06", "charge": 0, "stable_for_fermi_levels_eV": [0.33, 0.52], "net_spin_μB": 1, "structure": "One Sc lies on a 7-fold site of Hf, with 7 O at 2.11 to 2.31 Å. One Ti lies on a 7-fold site of Hf, with 7 O at 1.82 to 2.36 Å. Those two atoms are 3.77 Å apart. Its largest moments, in μB, are 0.80 on O.", "energy_eV": {"HSE06": 26813.064}, "of_which_Kumagai_Oba_correction_eV": 0, "nearest_atoms": ["Sc -1.42 1.21 0.25", "Ti 1.42 -1.21 -0.25", "O 0.42 0.12 0.47", "O -0.11 -2.33 -0.50", "O 0.81 -0.63 -2.05", "O -0.55 2.04 1.99", "O -2.03 -0.18 -1.21", "O 2.16 -2.65 1.12", "O 3.05 -0.17 -1.17", "O -2.46 -0.24 1.42", "O -2.94 2.43 1.20", "O -0.07 2.72 -0.56", "O -2.46 2.40 -1.44", "O 2.63 -2.83 -1.45", "O 2.70 -0.17 1.43"], "next_state_found": {"method": "HSE06", "higher_by_eV": {"HSE06": 0.04}, "net_spin_μB": 1, "structure": "One Sc lies on a 7-fold site of Hf, with 7 O at 2.04 to 2.25 Å. One Ti lies on a 7-fold site of Hf, with 7 O at 1.88 to 2.32 Å. Those two atoms are 4.12 Å apart. Its largest moments, in μB, are 0.84 on O."}}, {"method": "HSE06", "charge": -1, "stable_for_fermi_levels_eV": [0.52, 4.03], "net_spin_μB": 0, "structure": "One Sc lies on a 7-fold site of Hf, with 7 O at 2.05 to 2.30 Å. One Ti lies on a 7-fold site of Hf, with 7 O at 1.81 to 2.36 Å. Those two atoms are 3.78 Å apart.", "energy_eV": {"HSE06": 26813.588}, "of_which_Kumagai_Oba_correction_eV": 0.345, "nearest_atoms": ["Sc -1.39 1.26 0.23", "Ti 1.39 -1.26 -0.23", "O 0.39 0.07 0.48", "O -0.15 -2.38 -0.48", "O 0.77 -0.69 -2.04", "O -0.21 2.77 -0.52", "O 3.00 -0.25 -1.15", "O -0.62 1.92 2.09", "O 2.12 -2.71 1.14", "O -2.06 -0.22 -1.20", "O -2.98 2.39 1.21", "O -2.51 -0.30 1.43", "O -2.56 2.34 -1.44", "O 2.66 -0.24 1.45", "O 2.59 -2.90 -1.44"], "next_state_found": {"method": "HSE06", "higher_by_eV": {"HSE06": 0.02}, "net_spin_μB": 0, "structure": "One Sc lies on a 7-fold site of Hf, with 7 O at 2.05 to 2.32 Å. One Ti lies on a 7-fold site of Hf, with 7 O at 1.84 to 2.41 Å. Those two atoms are 3.13 Å apart."}}, {"method": "HSE06", "charge": -2, "stable_for_fermi_levels_eV": [4.03, 5.47], "net_spin_μB": 1, "structure": "One Sc lies on a 7-fold site of Hf, with 7 O at 2.04 to 2.36 Å. One Ti lies on a 7-fold site of Hf, with 7 O at 1.96 to 2.35 Å. Those two atoms are 3.80 Å apart. Its largest moments, in μB, are 0.90 on Ti.", "energy_eV": {"HSE06": 26817.617}, "of_which_Kumagai_Oba_correction_eV": 0.876, "nearest_atoms": ["Sc -1.39 1.27 0.24", "Ti 1.39 -1.27 -0.24", "O 0.33 0.20 0.51", "O -0.25 -2.41 -0.51", "O -0.28 2.83 -0.50", "O 0.70 -0.64 -2.10", "O -0.69 1.96 2.13", "O 3.02 -0.17 -1.20", "O -2.12 -0.19 -1.20", "O 2.08 -2.77 1.22", "O -3.04 2.42 1.23", "O -2.57 -0.28 1.44", "O 2.54 -2.87 -1.42", "O 2.64 -0.22 1.46", "O -2.62 2.37 -1.44"], "next_state_found": {"method": "HSE06", "higher_by_eV": {"HSE06": 0.04}, "net_spin_μB": 1, "structure": "One Ti lies on a 7-fold site of Hf, with 7 O at 2.00 to 2.34 Å. One Sc lies on a 7-fold site of Hf, with 7 O at 2.04 to 2.30 Å. Those two atoms are 3.33 Å apart. Its largest moments, in μB, are 0.89 on Ti."}}, {"method": "HSE06", "charge": -3, "stable_for_fermi_levels_eV": [5.47, 5.69], "net_spin_μB": 2, "structure": "One Sc lies on a 7-fold site of Hf, with 7 O at 2.06 to 2.34 Å. One Ti lies on a 7-fold site of Hf, with 7 O at 2.14 to 2.34 Å. Those two atoms are 3.98 Å apart. Its largest moments, in μB, are 1.61 on Ti.", "energy_eV": {"HSE06": 26823.087}, "of_which_Kumagai_Oba_correction_eV": 1.587, "nearest_atoms": ["Sc -0.18 1.50 1.29", "Ti 0.18 -1.50 -1.29", "O 1.54 0.42 1.59", "O 0.98 3.04 0.55", "O -0.92 0.11 -0.11", "O 2.00 -0.41 -1.04", "O 1.43 -3.07 -2.07", "O 0.56 2.18 3.21", "O 0.99 -2.20 0.60", "O -1.78 2.64 2.29", "O -0.43 0.03 -2.81", "O -1.45 -2.67 -0.26", "O -1.30 -0.07 2.51", "O -1.36 2.62 -0.39", "O -0.97 -2.60 -3.00"], "next_state_found": {"method": "HSE06", "higher_by_eV": {"HSE06": 0.08}, "net_spin_μB": 2, "structure": "One Sc lies on a 7-fold site of Hf, with 7 O at 1.96 to 2.38 Å. One Ti lies on a 7-fold site of Hf, with 7 O at 2.12 to 2.34 Å. Those two atoms are 3.88 Å apart. Its largest moments, in μB, are 1.60 on Ti."}}], "search": {"charges_tried": [-5, -4, -3, -2, -1, 0, 1, 2], "r2SCAN_relaxations_in_the_small_cell": 371, "r2SCAN_relaxations_in_the_main_cell": 30, "HSE06_relaxations": 26}, "host_crystal": {"lattice": "relaxed in r²SCAN", "primitive_cell_Å": ["5.1140 0.0000 -0.0063", "0.0000 5.1815 0.0000", "-0.8642 0.0000 5.2243"], "atoms_Å": ["Hf 0.8923 0.2168 1.5230", "Hf 3.3574 4.9648 3.6950", "Hf 3.7896 2.8075 1.0828", "Hf 0.4602 2.3740 4.1351", "O -0.1845 3.8465 2.7241", "O 4.4343 1.3350 2.4938", "O 4.0022 1.2557 5.1060", "O 0.2476 3.9258 0.1120", "O 1.6318 0.8613 3.4243", "O 2.6180 4.3202 1.7937", "O 2.1859 3.4521 4.4058", "O 2.0639 1.7294 0.8121"], "static_permittivity_in_r2SCAN_xx_yy_zz": [19.8, 18.3, 15.0], "supercells": {"small": {"atoms": 96, "nearest_image_Å": 10.6}, "main": {"atoms": 144, "nearest_image_Å": 12.4, "matrix": [[-1, 2, -1], [1, 2, 1], [2, -1, -1]], "k_point": [0.23, -0.23, -0.208]}, "large": {"atoms": 288, "nearest_image_Å": 15.9}}}, "notes_on_the_results": {"notes_with_values_in_HSE06_unless_they_name_another_method": ["Sc_Hf–Ti_Hf(+1) has a state in which atoms of the host have joined or left their sites to take the further holes, which isn't counted. It would lie under the less positive charges for a Fermi level below 0.96 eV. The state that is given lies 1.05 eV above it.", "Sc_Hf(+1) has a state in which atoms of the host have joined or left their sites to take the further holes, which isn't counted. It would lie under the less positive charges for a Fermi level below 0.90 eV. The state that is given lies 0.98 eV above it.", "Sc_Hf(+2) has a state in which atoms of the host have joined or left their sites to take the further holes, which isn't counted. It would lie under the less positive charges for a Fermi level below 0.68 eV.", "In HSE06 the host traps a hole by itself, 0.10 eV from the band's edge, so a further one that a defect holds no more than 0.05 eV deeper isn't counted."]}, "run_times": ["search of many r²SCAN relaxations, four at a time, in the small cell, 10 runs (96 atoms): 1,539 to 4,023 s each on 16 vCPUs (AMD EPYC, Intel Xeon).", "r²SCAN relaxation, in the main cell, 32 runs: 79 to 937 s each on 8 vCPUs (AMD EPYC).", "HSE06 band edges, in the primitive cell (12 atoms): 17 s on 32 vCPUs (AMD EPYC).", "r²SCAN band edges, in the primitive cell, 2 runs (12 atoms): 8 to 42 s each on 32 vCPUs (AMD EPYC).", "HSE06 relaxation, in the main cell, 27 runs: 7 to 48 s each on one H100.", "r²SCAN relaxation, in the large cell: 94 s on 32 vCPUs (AMD EPYC).", "r²SCAN relaxation, in the large cell, 4 runs: 7 to 14 s each on one H100.", "PBE0 relaxation, in the main cell, 7 runs: 6 to 15 s each on one H100.", "PBE0 band edges, in the primitive cell (12 atoms): 15 s on 32 vCPUs (AMD EPYC)."]}